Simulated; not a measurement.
{"formula": "SrCdBiI", "space_group": "R-3m", "property": "band gap", "method": {"name": "HSE06, without phonons or spin–orbit coupling, but for the values that name the coupling", "program": "dft", "known_error": "In our tests on 27 semiconductors to which it gave under 1 eV, HSE06 missed the measured gap by 0.2 eV on average."}, "notes": ["The change that spin–orbit coupling makes to the gap is from HSE06 made self-consistent with it.", "In our tests on 16 gaps under 4 eV, HSE06 with the coupling was 0.2 eV narrower than measured on average, and it can be 1 eV narrower in an ionic crystal.", "Coordinates of k are in the reciprocal axes of the conventional cell."], "caution": "Some of these results are doubtful; see the notes after them.", "structure": {"cell": {"a": 4.809, "c": 44.414}, "sites": [["Sr", "6c", 0, 0, 0.09], ["Cd", "6c", 0, 0, 0.3107], ["Bi", "6c", 0, 0, 0.3788], ["I", "6c", 0, 0, 0.2038]], "relaxed_in": "r²SCAN+rVV10", "starting_structure": "a calculated one from the Alexandria database"}, "values": {"band_gap_eV": 0.4, "gap_type": "indirect, but nearly direct", "valence_top_at": "Γ", "conduction_bottom_at": "zone-boundary point k = (0, 0, 1.5)", "least_direct_gap_eV": 0.42, "least_direct_gap_at": "zone-boundary point k = (0, 0, 1.5)", "band_gap_with_spin_orbit_eV": 0.0}, "ground_state": {"method": "r²SCAN+rVV10", "program": "dft", "energy_above_hull_meV_per_atom": 13, "band_gap_eV": 0.19, "band_gap_with_spin_orbit_eV": 0.0, "magnetic_order": "none"}, "notes_on_the_results": {"notes": ["At their nearest, the two edges' k-points lie 0.21 Å⁻¹ apart.", "With the coupling, any gap is under 0.05 eV."]}, "run_times": {"this_property": ["HSE06 single point with band energies, 6 runs (8 atoms): from 16 s (49 k-points, bands at 1 k-point) to 31 s (64 k-points, bands at 6 k-points) on 16 vCPUs (AMD EPYC), summing to 2.3 min.", "HSE06+SOC single point with band energies, 3 runs (8 atoms, 49 k-points): from 2.7 min (bands at 15 k-points) to 5.0 min (bands at 14 k-points) on 32 vCPUs, summing to 11 min.", "Together these used 6.5 vCPU-hours."]}}